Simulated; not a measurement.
{"formula": "KEu2Cd2Sb3", "space_group": "Pnma", "property": "electric field gradients and quadrupole couplings", "method": {"name": "r²SCAN+rVV10", "program": "dft", "known_error": "In our tests on 74 crystals, none a known magnet or with a U, 83 quadrupole couplings lay typically 10% from the measured ones, but small ones can be far off, and in four salts with nearly degenerate d orbitals Fe's Mössbauer splittings were mostly 1.6 to 3 times too large."}, "notes": ["The gradients are for atoms at rest. Vzz is the tensor's principal value of largest size. A coupling is the size of eQVzz/h, for the isotope's tabulated quadrupole moment Q (Stone, IAEA, INDC(NDS)-0833, 2021). A site's number counts its element's sites in the structure's order.", "Spin–orbit coupling is left out, which can move the gradients at and beside Eu and Sb. In our tests it moved some heavy elements' by next to nothing, and Bi's in Bi₂Se₃ by over half.", "We haven't compared a gradient at Eu with measurement, so the known error doesn't cover it.", "The gradients are those of the magnetic state, whose order, uneven filling of the orbitals or slight distortion can give a site a gradient or an asymmetry that the structure's symmetry forbids. Where it makes a site's atoms differ, the largest is given. An NQR line leaves out the hyperfine field of that order, which would split it.", "The remaining notes are on the crystal's structure and ground state.", "r²SCAN can make the volume of a compound of divalent Eu 5% too small."], "caution": "Some of these results are doubtful; see the notes after them.", "values": {"sites": {"K": {"Vzz_1e21_V_per_m2": 2.17, "asymmetry": 0.67, "isotope": "39K", "quadrupole_coupling_size_MHz": 3.17, "highest_NQR_line_MHz": 1.7}, "Eu1": {"Vzz_1e21_V_per_m2": -4.33, "asymmetry": 0.71, "isotope": "151Eu", "quadrupole_coupling_size_MHz": 94.5, "highest_NQR_line_MHz": 26.2}, "Eu2": {"Vzz_1e21_V_per_m2": 3.06, "asymmetry": 0.25, "isotope": "151Eu", "quadrupole_coupling_size_MHz": 66.8, "highest_NQR_line_MHz": 19.8}, "Cd1": {"Vzz_1e21_V_per_m2": 8.32, "asymmetry": 0.74}, "Cd2": {"Vzz_1e21_V_per_m2": -4.35, "asymmetry": 0.28}, "Sb1": {"Vzz_1e21_V_per_m2": 18.7, "asymmetry": 0.98, "isotope": "121Sb", "quadrupole_coupling_size_MHz": 246, "highest_NQR_line_MHz": 65.2}, "Sb2": {"Vzz_1e21_V_per_m2": -17.5, "asymmetry": 0.0, "Vzz_axis": "at 77° to its shortest bond (to Cd)", "isotope": "121Sb", "quadrupole_coupling_size_MHz": 230, "highest_NQR_line_MHz": 68.9}, "Sb3": {"Vzz_1e21_V_per_m2": -21.6, "asymmetry": 0.07, "Vzz_axis": "at 90° to its shortest bond (to Cd)", "isotope": "121Sb", "quadrupole_coupling_size_MHz": 283, "highest_NQR_line_MHz": 84.9}}}, "structure": {"cell": {"a": 12.456, "b": 4.818, "c": 16.058}, "sites": [["K", "4c", 0.0905, 0.25, 0.0402], ["Eu", "4c", 0.1391, 0.25, 0.7761], ["Eu", "4c", 0.4005, 0.25, 0.9213], ["Cd", "4c", 0.1254, 0.25, 0.2767], ["Cd", "4c", 0.1984, 0.25, 0.5719], ["Sb", "4c", 0.2894, 0.25, 0.408], ["Sb", "4c", 0.3822, 0.25, 0.6867], ["Sb", "4c", 0.4192, 0.25, 0.1255]], "relaxed_in": "r²SCAN+rVV10", "starting_structure": "a calculated one from the Materials Project"}, "ground_state": {"method": "r²SCAN+rVV10", "program": "dft", "energy_above_hull_meV_per_atom": 0, "magnetic_order": "ferromagnetic", "kind_of_order_is_decided_in_this_method": false}, "notes_on_the_results": {"notes": ["By Löwdin's projections, Sb1's p orbital along the axis of Vzz holds 1.33 electrons, and the two across it 1.44 each on average; Sb2's p orbital along the axis of Vzz holds 1.52 electrons, and the two across it 1.42 each on average; Sb3's p orbital along the axis of Vzz holds 1.46 electrons, and the two across it 1.35 each on average. These counts move charge from anions to cations, so they compare only between sites with like neighbours, and to about 0.03 electron. In our tests an imbalance of under 0.2 electron followed the gradient poorly.", "At K, Eu1, Eu2, Cd1 and Cd2, a coarser mesh of k-points may change the gradient by up to a quarter, or by 0.04 × 10²¹ V/m² where it is small.", "Where the asymmetry is near 1, Vzz's sign and axis say little.", "The remaining notes are on the crystal's structure and ground state.", "The magnetic order is undecided, since the lowest states are too close to rank with confidence.", "r²SCAN puts europium's filled 4f states too high, which often closes a gap, and then makes its magnetic order unreliable. In that functional the crystal's electrons nearly fill whole bands, so the real one may well be a semiconductor.", "Spin–orbit coupling takes the ground state's density of states at the Fermi level from 0.11 to 0.38 per eV per atom.", "r²SCAN+rVV10 can choose the wrong magnetic order in a metal."]}, "run_times": {"this_property": ["r²SCAN+rVV10 single point with electric field gradients, 2 runs (32 atoms, spin-polarised): 1.9 min (60 k-points) and 9.8 min (126 k-points) on 16 vCPUs.", "r²SCAN+rVV10 single point (32 atoms, 96 k-points, spin-polarised): 5.2 min on 16 vCPUs (AMD EPYC).", "Together these used 4.5 vCPU-hours."]}}